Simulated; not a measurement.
{"material": "amorphous Ti₀.₈Tb₀.₂O₁.₃₈N₀.₃₅ on 4H-SiC", "family": "amorphous insulators on GaN and silicon carbide", "design": {"channel": "4H-SiC", "host": "Ti", "guest": "Tb", "share": 0.2, "nitrogen": 0.2}, "what": "one periodic stack of amorphous Ti₀.₈Tb₀.₂O₁.₃₈N₀.₃₅ and 4H-SiC(0001), with two interfaces", "formula": "Tb7Ti29C120H24N15O58Si120", "method": "Quenched from the melt with the learned potential PET-MAD, and partly relaxed in r²SCAN (our DFT code) with the channel's inner planes held. The barriers use this stack's line-up, HSE06 edges for the channel, and dielectric-dependent PBE0 edges for the vibrating glass. The channel is two mirrored halves, whose backs are capped with hydrogen and face each other across a gap.", "check_against_measurements": {"summary": "Barriers for holes were compared with 18 photoemission values from three groups, mostly of simple oxides on GaN. A change of insulator within one group's values was 0.63 eV off, against 1.03 eV for predicting no change, but among the metal oxides alone it was hardly better than predicting no change. Barriers for electrons failed the same check (1.6 eV off, no better than no change), and oxynitrides, the interface's own dipole and the other properties are unchecked.", "properties": {"barrier for holes": {"bar": "missed, with an error in a change of 0.63 eV, where 0.5 was allowed and predicting no change gives 1.03", "least_change_taken_as_resolved": "0.65 eV"}}, "failed": {"barrier for electrons": "an error in a change of 1.63 eV, against a bar of 0.50 and 1.60 for predicting no change"}}, "known_limit": "Against 12 measured cases on GaN and SiC, ten of this method's conduction edges were within about 0.8 eV, as often high as low. MgO's was about 3 eV too low, and that of an oxide of Al and Ti 1.5 eV too high. So a change in the barrier for electrons between insulators was no better than predicting none. Where our DFT code holds a lanthanide's 4f shell in the core, it uses pslibrary's PAW files with an added f projector. That projector was set by agreement with VASP, so a repeat in VASP isn't wholly independent.", "caveats": ["The learned potential treated Tb as Y. DFT has Tb with its 4f shell in the core, so the edges leave out any 4f levels.", "By our own rule, a cell is partly crystallised if its cations' strongest Bragg peak is over half a perfect crystal's. Glassy ones have 0.15 to 0.4 of it, and some lie between.", "The hybrid's gaps of these glasses can miss those of real films by about 2 eV either way. Silica's is 9.9 eV against a measured 8.9 (Afanas'ev and Stesmans, 2000), and MgO's barriers on GaN are 2.3 eV for holes and 0.1 for electrons, against a measured 1.2 and 2.8 (Supardan and colleagues, 2019)."], "quench_ps": 13.8, "partly_crystallised": false, "strongest_bragg_peak_of_the_cations": 0.183, "barriers_ev": {"electrons": -0.616, "holes": 1.088}, "r2scan_gap_at_one_k_point_ev": 1.579, "largest_force_left_ev_angstrom": 0.487, "structure_from_learned_potential": {"lattice_angstrom": [[9.228, 5.328, 0.0], [-9.228, 5.328, 0.0], [0.0, 0.0, 43.407]], "sites_fractional": [["Si", 0.0038, 0.5042, 0.6312], ["Si", 0.1709, 0.838, 0.6318], ["Si", 0.0065, 0.0066, 0.6315], ["Si", 0.1694, 0.3382, 0.6314], ["Si", 0.3326, 0.6675, 0.6303], ["Si", 0.3377, 0.1719, 0.6323], ["Si", 0.5041, 0.5051, 0.6351], ["Si", 0.6749, 0.8384, 0.6301], ["Si", 0.505, 0.0075, 0.6335], ["Si", 0.6706, 0.34, 0.6313], ["Si", 0.8376, 0.6718, 0.6317], ["Si", 0.8392, 0.1716, 0.6307], ["C", 0.1689, 0.6713, 0.6164], ["C", 0.3371, 0.0033, 0.6177], ["C", 0.1707, 0.172, 0.6171], ["C", 0.3375, 0.503, 0.6175], ["C", 0.5035, 0.837, 0.6184], ["C", 0.5034, 0.3393, 0.618], ["C", 0.6697, 0.6689, 0.6174], ["C", 0.8391, 0.0052, 0.6164], ["C", 0.6709, 0.1713, 0.6172], ["C", 0.8375, 0.5054, 0.6171], ["C", 0.0046, 0.8385, 0.6171], ["C", 0.0032, 0.3379, 0.6164], ["Si", 0.1667, 0.6675, 0.5731], ["Si", 0.334, 0.0004, 0.5739], ["Si", 0.1673, 0.1675, 0.5736], ["Si", 0.3344, 0.5001, 0.5738], ["Si", 0.5004, 0.8342, 0.5739], ["Si", 0.5004, 0.3347, 0.5741], ["Si", 0.6667, 0.6662, 0.5737], ["Si", 0.8345, 0.001, 0.5731], ["Si", 0.6669, 0.1672, 0.5737], ["Si", 0.8339, 0.5008, 0.5735], ["Si", 0.0009, 0.8342, 0.5735], ["Si", 0.0003, 0.334, 0.5732], ["C", 0.1667, 0.5, 0.5589], ["C", 0.3333, 0.8333, 0.5589], ["C", 0.1667, 1.0, 0.5589], ["C", 0.3333, 0.3333, 0.5589], ["C", 0.5, 0.6667, 0.5589], ["C", 0.5, 0.1667, 0.5589], ["C", 0.6667, 0.5, 0.5589], ["C", 0.8333, 0.8333, 0.5589], ["C", 0.6667, 1.0, 0.5589], ["C", 0.8333, 0.3333, 0.5589], ["C", 0.0, 0.6667, 0.5589], ["C", 0.0, 0.1667, 0.5589], ["Si", 0.1667, 0.5, 0.5153], ["Si", 0.3333, 0.8333, 0.5153], ["Si", 0.1667, 1.0, 0.5153], ["Si", 0.3333, 0.3333, 0.5153], ["Si", 0.5, 0.6667, 0.5153], ["Si", 0.5, 0.1667, 0.5153], ["Si", 0.6667, 0.5, 0.5153], ["Si", 0.8333, 0.8333, 0.5153], ["Si", 0.6667, 1.0, 0.5153], ["Si", 0.8333, 0.3333, 0.5153], ["Si", 0.0, 0.6667, 0.5153], ["Si", 0.0, 0.1667, 0.5153], ["C", 0.1667, 0.6667, 0.5008], ["C", 0.3333, 0.0, 0.5008], ["C", 0.1667, 0.1667, 0.5008], ["C", 0.3333, 0.5, 0.5008], ["C", 0.5, 0.8333, 0.5008], ["C", 0.5, 0.3333, 0.5008], ["C", 0.6667, 0.6667, 0.5008], ["C", 0.8333, 0.0, 0.5008], ["C", 0.6667, 0.1667, 0.5008], ["C", 0.8333, 0.5, 0.5008], ["C", 0.0, 0.8333, 0.5008], ["C", 0.0, 0.3333, 0.5008], ["Si", 0.1667, 0.6667, 0.4573], ["Si", 0.3333, 0.0, 0.4573], ["Si", 0.1667, 0.1667, 0.4573], ["Si", 0.3333, 0.5, 0.4573], ["Si", 0.5, 0.8333, 0.4573], ["Si", 0.5, 0.3333, 0.4573], ["Si", 0.6667, 0.6667, 0.4573], ["Si", 0.8333, 0.0, 0.4573], ["Si", 0.6667, 0.1667, 0.4573], ["Si", 0.8333, 0.5, 0.4573], ["Si", 0.0, 0.8333, 0.4573], ["Si", 0.0, 0.3333, 0.4573], ["C", 1.0, 0.5, 0.4429], ["C", 0.1667, 0.8333, 0.4429], ["C", 0.0, 0.0, 0.4429], ["C", 0.1667, 0.3333, 0.4429], ["C", 0.3333, 0.6667, 0.4429], ["C", 0.3333, 0.1667, 0.4429], ["C", 0.5, 0.5, 0.4429], ["C", 0.6667, 0.8333, 0.4429], ["C", 0.5, 1.0, 0.4429], ["C", 0.6667, 0.3333, 0.4429], ["C", 0.8333, 0.6667, 0.4429], ["C", 0.8333, 0.1667, 0.4429], ["Si", 1.0, 0.5, 0.3993], ["Si", 0.1667, 0.8333, 0.3993], ["Si", 0.0, 0.0, 0.3993], ["Si", 0.1667, 0.3333, 0.3993], ["Si", 0.3333, 0.6667, 0.3993], ["Si", 0.3333, 0.1667, 0.3993], ["Si", 0.5, 0.5, 0.3993], ["Si", 0.6667, 0.8333, 0.3993], ["Si", 0.5, 1.0, 0.3993], ["Si", 0.6667, 0.3333, 0.3993], ["Si", 0.8333, 0.6667, 0.3993], ["Si", 0.8333, 0.1667, 0.3993], ["C", 0.1667, 0.6667, 0.3848], ["C", 0.3333, 0.0, 0.3848], ["C", 0.1667, 0.1667, 0.3848], ["C", 0.3333, 0.5, 0.3848], ["C", 0.5, 0.8333, 0.3848], ["C", 0.5, 0.3333, 0.3848], ["C", 0.6667, 0.6667, 0.3848], ["C", 0.8333, 0.0, 0.3848], ["C", 0.6667, 0.1667, 0.3848], ["C", 0.8333, 0.5, 0.3848], ["C", 0.0, 0.8333, 0.3848], ["C", 0.0, 0.3333, 0.3848], ["H", 0.1667, 0.6667, 0.3601], ["H", 0.3333, 0.0, 0.3601], ["H", 0.1667, 0.1667, 0.3601], ["H", 0.3333, 0.5, 0.3601], ["H", 0.5, 0.8333, 0.3601], ["H", 0.5, 0.3333, 0.3601], ["H", 0.6667, 0.6667, 0.3601], ["H", 0.8333, 0.0, 0.3601], ["H", 0.6667, 0.1667, 0.3601], ["H", 0.8333, 0.5, 0.3601], ["H", 0.0, 0.8333, 0.3601], ["H", 0.0, 0.3333, 0.3601], ["Si", 0.9924, 0.499, 0.9967], ["Si", 0.1635, 0.8333, 0.0014], ["Si", 0.9966, 0.9979, 0.0016], ["Si", 0.1661, 0.3339, 0.9994], ["Si", 0.3279, 0.6653, 0.999], ["Si", 0.3292, 0.1692, 0.9986], ["Si", 0.4986, 0.5023, 0.9991], ["Si", 0.6618, 0.832, 0.0001], ["Si", 0.4971, 0.0006, 0.0007], ["Si", 0.6631, 0.3346, 0.0007], ["Si", 0.8331, 0.6704, 0.0009], ["Si", 0.8297, 0.165, 0.9986], ["C", 0.1612, 0.6635, 0.0139], ["C", 0.3312, 0.0026, 0.0139], ["C", 0.1637, 0.1669, 0.0146], ["C", 0.3313, 0.5013, 0.014], ["C", 0.4949, 0.8319, 0.0144], ["C", 0.4963, 0.3339, 0.0141], ["C", 0.665, 0.6681, 0.0146], ["C", 0.8291, 0.9997, 0.0143], ["C", 0.6653, 0.1677, 0.0143], ["C", 0.8311, 0.5009, 0.0145], ["C", 0.999, 0.8339, 0.0159], ["C", 0.9968, 0.3337, 0.0122], ["Si", 0.1653, 0.6652, 0.0576], ["Si", 0.3331, 0.0009, 0.0578], ["Si", 0.1666, 0.167, 0.0579], ["Si", 0.3331, 0.5004, 0.0576], ["Si", 0.4988, 0.8326, 0.0579], ["Si", 0.4992, 0.3334, 0.0577], ["Si", 0.6662, 0.6668, 0.0579], ["Si", 0.8324, 0.0002, 0.0579], ["Si", 0.6668, 0.1669, 0.0579], ["Si", 0.8336, 0.5002, 0.0578], ["Si", 0.9998, 0.8332, 0.0587], ["Si", 0.9993, 0.3337, 0.057], ["C", 0.1667, 0.5, 0.0724], ["C", 0.3333, 0.8333, 0.0724], ["C", 0.1667, 1.0, 0.0724], ["C", 0.3333, 0.3333, 0.0724], ["C", 0.5, 0.6667, 0.0724], ["C", 0.5, 0.1667, 0.0724], ["C", 0.6667, 0.5, 0.0724], ["C", 0.8333, 0.8333, 0.0724], ["C", 0.6667, 1.0, 0.0724], ["C", 0.8333, 0.3333, 0.0724], ["C", 0.0, 0.6667, 0.0724], ["C", 0.0, 0.1667, 0.0724], ["Si", 0.1667, 0.5, 0.116], ["Si", 0.3333, 0.8333, 0.116], ["Si", 0.1667, 1.0, 0.116], ["Si", 0.3333, 0.3333, 0.116], ["Si", 0.5, 0.6667, 0.116], ["Si", 0.5, 0.1667, 0.116], ["Si", 0.6667, 0.5, 0.116], ["Si", 0.8333, 0.8333, 0.116], ["Si", 0.6667, 1.0, 0.116], ["Si", 0.8333, 0.3333, 0.116], ["Si", 0.0, 0.6667, 0.116], ["Si", 0.0, 0.1667, 0.116], ["C", 0.1667, 0.6667, 0.1305], ["C", 0.3333, 0.0, 0.1305], ["C", 0.1667, 0.1667, 0.1305], ["C", 0.3333, 0.5, 0.1305], ["C", 0.5, 0.8333, 0.1305], ["C", 0.5, 0.3333, 0.1305], ["C", 0.6667, 0.6667, 0.1305], ["C", 0.8333, 0.0, 0.1305], ["C", 0.6667, 0.1667, 0.1305], ["C", 0.8333, 0.5, 0.1305], ["C", 0.0, 0.8333, 0.1305], ["C", 0.0, 0.3333, 0.1305], ["Si", 0.1667, 0.6667, 0.174], ["Si", 0.3333, 0.0, 0.174], ["Si", 0.1667, 0.1667, 0.174], ["Si", 0.3333, 0.5, 0.174], ["Si", 0.5, 0.8333, 0.174], ["Si", 0.5, 0.3333, 0.174], ["Si", 0.6667, 0.6667, 0.174], ["Si", 0.8333, 0.0, 0.174], ["Si", 0.6667, 0.1667, 0.174], ["Si", 0.8333, 0.5, 0.174], ["Si", 0.0, 0.8333, 0.174], ["Si", 0.0, 0.3333, 0.174], ["C", 1.0, 0.5, 0.1884], ["C", 0.1667, 0.8333, 0.1884], ["C", 0.0, 0.0, 0.1884], ["C", 0.1667, 0.3333, 0.1884], ["C", 0.3333, 0.6667, 0.1884], ["C", 0.3333, 0.1667, 0.1884], ["C", 0.5, 0.5, 0.1884], ["C", 0.6667, 0.8333, 0.1884], ["C", 0.5, 1.0, 0.1884], ["C", 0.6667, 0.3333, 0.1884], ["C", 0.8333, 0.6667, 0.1884], ["C", 0.8333, 0.1667, 0.1884], ["Si", 1.0, 0.5, 0.232], ["Si", 0.1667, 0.8333, 0.232], ["Si", 0.0, 0.0, 0.232], ["Si", 0.1667, 0.3333, 0.232], ["Si", 0.3333, 0.6667, 0.232], ["Si", 0.3333, 0.1667, 0.232], ["Si", 0.5, 0.5, 0.232], ["Si", 0.6667, 0.8333, 0.232], ["Si", 0.5, 1.0, 0.232], ["Si", 0.6667, 0.3333, 0.232], ["Si", 0.8333, 0.6667, 0.232], ["Si", 0.8333, 0.1667, 0.232], ["C", 0.1667, 0.6667, 0.2466], ["C", 0.3333, 0.0, 0.2466], ["C", 0.1667, 0.1667, 0.2466], ["C", 0.3333, 0.5, 0.2466], ["C", 0.5, 0.8333, 0.2466], ["C", 0.5, 0.3333, 0.2466], ["C", 0.6667, 0.6667, 0.2466], ["C", 0.8333, 0.0, 0.2466], ["C", 0.6667, 0.1667, 0.2466], ["C", 0.8333, 0.5, 0.2466], ["C", 0.0, 0.8333, 0.2466], ["C", 0.0, 0.3333, 0.2466], ["H", 0.1667, 0.6667, 0.2712], ["H", 0.3333, 0.0, 0.2712], ["H", 0.1667, 0.1667, 0.2712], ["H", 0.3333, 0.5, 0.2712], ["H", 0.5, 0.8333, 0.2712], ["H", 0.5, 0.3333, 0.2712], ["H", 0.6667, 0.6667, 0.2712], ["H", 0.8333, 0.0, 0.2712], ["H", 0.6667, 0.1667, 0.2712], ["H", 0.8333, 0.5, 0.2712], ["H", 0.0, 0.8333, 0.2712], ["H", 0.0, 0.3333, 0.2712], ["O", 0.8667, 0.0207, 0.7216], ["Ti", 0.6012, 0.2239, 0.8265], ["O", 0.6902, 0.5177, 0.7427], ["O", 0.669, 0.3454, 0.9628], ["O", 0.5506, 0.3232, 0.858], ["O", 0.6926, 0.8454, 0.6682], ["Ti", 0.8062, 0.7909, 0.8693], ["O", 0.3794, 0.9591, 0.8592], ["O", 0.8151, 0.9053, 0.8383], ["N", 0.8618, 0.6558, 0.8538], ["Tb", 0.0208, 0.0203, 0.8084], ["O", 0.1642, 0.8325, 0.6709], ["N", 0.5119, 0.5178, 0.6748], ["Ti", 0.1929, 0.9234, 0.8808], ["O", 0.3527, 0.4008, 0.9046], ["O", 0.1766, 0.3332, 0.9618], ["O", 0.3354, 0.5149, 0.8363], ["O", 0.5065, 0.0029, 0.963], ["O", 0.0778, 0.3615, 0.7284], ["Ti", 0.7518, 0.9333, 0.7555], ["Ti", 0.6872, 0.1901, 0.6873], ["O", 0.0219, 0.3982, 0.7993], ["Ti", 0.7197, 0.4766, 0.8748], ["Ti", 0.307, 0.9673, 0.8139], ["Ti", 0.6571, 0.9698, 0.8153], ["N", 0.0208, 0.5203, 0.671], ["O", 0.5651, 0.9116, 0.7438], ["Ti", 0.7828, 0.5069, 0.94], ["O", 0.6908, 0.1106, 0.9075], ["O", 0.762, 0.8717, 0.9061], ["O", 0.024, 0.5939, 0.7295], ["O", 0.3906, 0.6102, 0.7229], ["N", 0.0023, 0.0132, 0.6715], ["Ti", 0.8689, 0.3001, 0.9238], ["N", 0.6857, 0.1121, 0.8457], ["O", 0.5067, 0.0142, 0.7999], ["O", 0.4328, 0.1183, 0.7388], ["O", 0.3147, 0.6658, 0.9606], ["Tb", 0.5046, 0.8229, 0.6956], ["O", 0.0674, 0.142, 0.9146], ["O", 0.6953, 0.5727, 0.9101], ["N", 0.5191, 0.0188, 0.6732], ["O", 0.3203, 0.1788, 0.961], ["Ti", 0.5231, 0.6407, 0.8268], ["Tb", 0.8985, 0.392, 0.7574], ["O", 0.4167, 0.3804, 0.744], ["Ti", 0.5322, 0.5445, 0.7146], ["O", 0.2943, 0.7925, 0.7351], ["Ti", 0.5407, 0.9592, 0.8744], ["Ti", 0.2226, 0.3348, 0.7522], ["O", 0.5331, 0.8239, 0.8472], ["O", 0.8374, 0.6748, 0.9634], ["O", 0.5658, 0.5148, 0.8031], ["Ti", 0.0054, 0.6701, 0.6911], ["Ti", 0.8476, 0.8456, 0.6929], ["O", 0.4998, 0.5107, 0.9621], ["Ti", 0.1672, 0.4978, 0.6932], ["Tb", 0.9382, 0.2795, 0.8482], ["N", 0.8005, 0.4109, 0.904], ["Ti", 0.94, 0.5835, 0.827], ["N", 0.8051, 0.0672, 0.7866], ["Ti", 0.3937, 0.721, 0.762], ["Tb", 0.5297, 0.6362, 0.9218], ["O", 0.3188, 0.6605, 0.6684], ["Ti", 0.1638, 0.6848, 0.9415], ["Ti", 0.6272, 0.9759, 0.9385], ["O", 0.995, 0.3277, 0.8964], ["O", 0.2724, 0.1055, 0.8923], ["O", 0.6898, 0.7448, 0.7242], ["N", 0.1539, 0.3464, 0.671], ["O", 0.1616, 0.2189, 0.7821], ["O", 0.8501, 0.845, 0.7761], ["O", 0.1847, 0.7695, 0.9047], ["N", 0.7298, 0.2129, 0.7287], ["N", 0.2575, 0.7328, 0.7936], ["Ti", 0.2466, 0.2584, 0.9328], ["O", 0.6514, 0.834, 0.9621], ["O", 0.1388, 0.9195, 0.8382], ["Ti", 0.1978, 0.5451, 0.8123], ["O", 0.9947, 0.8706, 0.8942], ["O", 0.6057, 0.6359, 0.8633], ["O", 0.8174, 0.1531, 0.9603], ["O", 0.6821, 0.3424, 0.669], ["Ti", 0.5608, 0.3983, 0.7723], ["Ti", 0.8507, 0.6996, 0.7549], ["N", 0.9411, 0.6368, 0.7831], ["O", 0.3341, 0.1671, 0.6691], ["O", 0.9881, 0.9796, 0.9647], ["O", 0.8443, 0.1759, 0.6691], ["O", 0.1649, 0.1749, 0.7217], ["N", 0.9799, 0.5041, 0.9554], ["O", 0.0889, 0.1961, 0.8428], ["O", 0.1616, 0.8257, 0.9637], ["O", 0.2948, 0.5239, 0.7754], ["O", 0.1856, 0.9352, 0.7784], ["Tb", 0.251, 0.0323, 0.7066], ["O", 0.3848, 0.1615, 0.8171], ["Ti", 0.5763, 0.1114, 0.7561], ["Ti", 0.9447, 0.9601, 0.9241], ["Ti", 0.0243, 0.1707, 0.6973], ["N", 0.8535, 0.6893, 0.6716], ["O", 0.5591, 0.7725, 0.7909], ["O", 0.499, 0.8401, 0.9102], ["O", 0.9875, 0.8147, 0.7236], ["Tb", 0.3142, 0.2859, 0.8585], ["Ti", 0.1451, 0.7557, 0.7633], ["N", 0.6517, 0.2909, 0.784], ["O", 0.0947, 0.5727, 0.8444], ["O", 0.7989, 0.3953, 0.8374]]}, "structure_after_r2scan": {"lattice_angstrom": [[9.228, 5.328, 0.0], [-9.228, 5.328, 0.0], [0.0, 0.0, 43.407]], "sites_fractional": [["Si", 0.0042, 0.5013, 0.6318], ["Si", 0.1703, 0.8349, 0.6312], ["Si", 0.0051, 0.0032, 0.6307], ["Si", 0.1685, 0.3344, 0.6309], ["Si", 0.3326, 0.6641, 0.6303], ["Si", 0.3376, 0.1687, 0.6321], ["Si", 0.5041, 0.5018, 0.6338], ["Si", 0.6749, 0.8352, 0.6295], ["Si", 0.5042, 0.0016, 0.6332], ["Si", 0.6698, 0.3362, 0.6314], ["Si", 0.8369, 0.6681, 0.6308], ["Si", 0.8386, 0.1683, 0.6302], ["C", 0.169, 0.6684, 0.6165], ["C", 0.337, 0.0006, 0.6177], ["C", 0.1709, 0.169, 0.6169], ["C", 0.3367, 0.5, 0.6172], ["C", 0.5031, 0.8329, 0.618], ["C", 0.5033, 0.3358, 0.6177], ["C", 0.6695, 0.6663, 0.6167], ["C", 0.8382, 0.0027, 0.6159], ["C", 0.6701, 0.168, 0.6172], ["C", 0.8371, 0.5014, 0.6172], ["C", 0.0041, 0.8355, 0.6167], ["C", 0.0025, 0.3352, 0.6164], ["Si", 0.1667, 0.6669, 0.5732], ["Si", 0.334, 0.9999, 0.5739], ["Si", 0.1673, 0.1671, 0.5734], ["Si", 0.3342, 0.4995, 0.5736], ["Si", 0.5002, 0.8333, 0.5737], ["Si", 0.5005, 0.3341, 0.5739], ["Si", 0.6667, 0.6657, 0.5734], ["Si", 0.8344, 0.0007, 0.5728], ["Si", 0.6669, 0.1667, 0.5736], ["Si", 0.834, 0.5001, 0.5735], ["Si", 0.0008, 0.8339, 0.5733], ["Si", 0.0002, 0.3338, 0.5732], ["C", 0.1667, 0.5, 0.5589], ["C", 0.3333, 0.8333, 0.5589], ["C", 0.1667, 1.0, 0.5589], ["C", 0.3333, 0.3333, 0.5589], ["C", 0.5, 0.6667, 0.5589], ["C", 0.5, 0.1667, 0.5589], ["C", 0.6667, 0.5, 0.5589], ["C", 0.8333, 0.8333, 0.5589], ["C", 0.6667, 1.0, 0.5589], ["C", 0.8333, 0.3333, 0.5589], ["C", 0.0, 0.6667, 0.5589], ["C", 0.0, 0.1667, 0.5589], ["Si", 0.1667, 0.5, 0.5153], ["Si", 0.3333, 0.8333, 0.5153], ["Si", 0.1667, 1.0, 0.5153], ["Si", 0.3333, 0.3333, 0.5153], ["Si", 0.5, 0.6667, 0.5153], ["Si", 0.5, 0.1667, 0.5153], ["Si", 0.6667, 0.5, 0.5153], ["Si", 0.8333, 0.8333, 0.5153], ["Si", 0.6667, 1.0, 0.5153], ["Si", 0.8333, 0.3333, 0.5153], ["Si", 0.0, 0.6667, 0.5153], ["Si", 0.0, 0.1667, 0.5153], ["C", 0.1667, 0.6667, 0.5008], ["C", 0.3333, 0.0, 0.5008], ["C", 0.1667, 0.1667, 0.5008], ["C", 0.3333, 0.5, 0.5008], ["C", 0.5, 0.8333, 0.5008], ["C", 0.5, 0.3333, 0.5008], ["C", 0.6667, 0.6667, 0.5008], ["C", 0.8333, 0.0, 0.5008], ["C", 0.6667, 0.1667, 0.5008], ["C", 0.8333, 0.5, 0.5008], ["C", 0.0, 0.8333, 0.5008], ["C", 0.0, 0.3333, 0.5008], ["Si", 0.1667, 0.6667, 0.4573], ["Si", 0.3333, 0.0, 0.4573], ["Si", 0.1667, 0.1667, 0.4573], ["Si", 0.3333, 0.5, 0.4573], ["Si", 0.5, 0.8333, 0.4573], ["Si", 0.5, 0.3333, 0.4573], ["Si", 0.6667, 0.6667, 0.4573], ["Si", 0.8333, 0.0, 0.4573], ["Si", 0.6667, 0.1667, 0.4573], ["Si", 0.8333, 0.5, 0.4573], ["Si", 0.0, 0.8333, 0.4573], ["Si", 0.0, 0.3333, 0.4573], ["C", 1.0, 0.5, 0.4429], ["C", 0.1667, 0.8333, 0.4429], ["C", 0.0, 0.0, 0.4429], ["C", 0.1667, 0.3333, 0.4429], ["C", 0.3333, 0.6667, 0.4429], ["C", 0.3333, 0.1667, 0.4429], ["C", 0.5, 0.5, 0.4429], ["C", 0.6667, 0.8333, 0.4429], ["C", 0.5, 1.0, 0.4429], ["C", 0.6667, 0.3333, 0.4429], ["C", 0.8333, 0.6667, 0.4429], ["C", 0.8333, 0.1667, 0.4429], ["Si", 1.0, 0.5, 0.3993], ["Si", 0.1667, 0.8333, 0.3993], ["Si", 0.0, 0.0, 0.3993], ["Si", 0.1667, 0.3333, 0.3993], ["Si", 0.3333, 0.6667, 0.3993], ["Si", 0.3333, 0.1667, 0.3993], ["Si", 0.5, 0.5, 0.3993], ["Si", 0.6667, 0.8333, 0.3993], ["Si", 0.5, 1.0, 0.3993], ["Si", 0.6667, 0.3333, 0.3993], ["Si", 0.8333, 0.6667, 0.3993], ["Si", 0.8333, 0.1667, 0.3993], ["C", 0.1667, 0.6667, 0.3848], ["C", 0.3333, 0.0, 0.3848], ["C", 0.1667, 0.1667, 0.3848], ["C", 0.3333, 0.5, 0.3848], ["C", 0.5, 0.8333, 0.3848], ["C", 0.5, 0.3333, 0.3848], ["C", 0.6667, 0.6667, 0.3848], ["C", 0.8333, 0.0, 0.3848], ["C", 0.6667, 0.1667, 0.3848], ["C", 0.8333, 0.5, 0.3848], ["C", 0.0, 0.8333, 0.3848], ["C", 0.0, 0.3333, 0.3848], ["H", 0.1667, 0.6667, 0.3601], ["H", 0.3333, 0.0, 0.3601], ["H", 0.1667, 0.1667, 0.3601], ["H", 0.3333, 0.5, 0.3601], ["H", 0.5, 0.8333, 0.3601], ["H", 0.5, 0.3333, 0.3601], ["H", 0.6667, 0.6667, 0.3601], ["H", 0.8333, 0.0, 0.3601], ["H", 0.6667, 0.1667, 0.3601], ["H", 0.8333, 0.5, 0.3601], ["H", 0.0, 0.8333, 0.3601], ["H", 0.0, 0.3333, 0.3601], ["Si", 0.9951, 0.5014, 0.9987], ["Si", 0.1634, 0.8336, 0.001], ["Si", 0.9964, 0.9992, 0.9985], ["Si", 0.1638, 0.3333, 0.9999], ["Si", 0.3293, 0.6651, 0.0006], ["Si", 0.3315, 0.1685, 0.9999], ["Si", 0.4946, 0.4976, 0.0003], ["Si", 0.661, 0.8293, 0.0009], ["Si", 0.4941, 0.9975, 0.0014], ["Si", 0.6643, 0.3338, 0.0008], ["Si", 0.8281, 0.6655, 0.0007], ["Si", 0.8253, 0.1612, 0.9987], ["C", 0.1629, 0.6656, 0.0148], ["C", 0.3298, 0.0009, 0.0145], ["C", 0.1625, 0.1653, 0.014], ["C", 0.3293, 0.4991, 0.0149], ["C", 0.4961, 0.8316, 0.0151], ["C", 0.498, 0.3331, 0.0147], ["C", 0.6616, 0.6646, 0.0148], ["C", 0.8297, 0.998, 0.0136], ["C", 0.6628, 0.1654, 0.0142], ["C", 0.8307, 0.4999, 0.0151], ["C", 0.9964, 0.8339, 0.014], ["C", 0.9941, 0.3312, 0.0123], ["Si", 0.1656, 0.6659, 0.058], ["Si", 0.3328, 0.0004, 0.0581], ["Si", 0.1658, 0.1661, 0.0576], ["Si", 0.3327, 0.4999, 0.0581], ["Si", 0.4991, 0.8326, 0.0583], ["Si", 0.4998, 0.3334, 0.058], ["Si", 0.6655, 0.666, 0.0581], ["Si", 0.8331, 0.9999, 0.0576], ["Si", 0.6663, 0.1666, 0.0579], ["Si", 0.8332, 0.5001, 0.0581], ["Si", 0.9994, 0.8337, 0.0577], ["Si", 0.9986, 0.3329, 0.0571], ["C", 0.1667, 0.5, 0.0724], ["C", 0.3333, 0.8333, 0.0724], ["C", 0.1667, 1.0, 0.0724], ["C", 0.3333, 0.3333, 0.0724], ["C", 0.5, 0.6667, 0.0724], ["C", 0.5, 0.1667, 0.0724], ["C", 0.6667, 0.5, 0.0724], ["C", 0.8333, 0.8333, 0.0724], ["C", 0.6667, 1.0, 0.0724], ["C", 0.8333, 0.3333, 0.0724], ["C", 0.0, 0.6667, 0.0724], ["C", 0.0, 0.1667, 0.0724], ["Si", 0.1667, 0.5, 0.116], ["Si", 0.3333, 0.8333, 0.116], ["Si", 0.1667, 1.0, 0.116], ["Si", 0.3333, 0.3333, 0.116], ["Si", 0.5, 0.6667, 0.116], ["Si", 0.5, 0.1667, 0.116], ["Si", 0.6667, 0.5, 0.116], ["Si", 0.8333, 0.8333, 0.116], ["Si", 0.6667, 1.0, 0.116], ["Si", 0.8333, 0.3333, 0.116], ["Si", 0.0, 0.6667, 0.116], ["Si", 0.0, 0.1667, 0.116], ["C", 0.1667, 0.6667, 0.1305], ["C", 0.3333, 0.0, 0.1305], ["C", 0.1667, 0.1667, 0.1305], ["C", 0.3333, 0.5, 0.1305], ["C", 0.5, 0.8333, 0.1305], ["C", 0.5, 0.3333, 0.1305], ["C", 0.6667, 0.6667, 0.1305], ["C", 0.8333, 0.0, 0.1305], ["C", 0.6667, 0.1667, 0.1305], ["C", 0.8333, 0.5, 0.1305], ["C", 0.0, 0.8333, 0.1305], ["C", 0.0, 0.3333, 0.1305], ["Si", 0.1667, 0.6667, 0.174], ["Si", 0.3333, 0.0, 0.174], ["Si", 0.1667, 0.1667, 0.174], ["Si", 0.3333, 0.5, 0.174], ["Si", 0.5, 0.8333, 0.174], ["Si", 0.5, 0.3333, 0.174], ["Si", 0.6667, 0.6667, 0.174], ["Si", 0.8333, 0.0, 0.174], ["Si", 0.6667, 0.1667, 0.174], ["Si", 0.8333, 0.5, 0.174], ["Si", 0.0, 0.8333, 0.174], ["Si", 0.0, 0.3333, 0.174], ["C", 1.0, 0.5, 0.1884], ["C", 0.1667, 0.8333, 0.1884], ["C", 0.0, 0.0, 0.1884], ["C", 0.1667, 0.3333, 0.1884], ["C", 0.3333, 0.6667, 0.1884], ["C", 0.3333, 0.1667, 0.1884], ["C", 0.5, 0.5, 0.1884], ["C", 0.6667, 0.8333, 0.1884], ["C", 0.5, 1.0, 0.1884], ["C", 0.6667, 0.3333, 0.1884], ["C", 0.8333, 0.6667, 0.1884], ["C", 0.8333, 0.1667, 0.1884], ["Si", 1.0, 0.5, 0.232], ["Si", 0.1667, 0.8333, 0.232], ["Si", 0.0, 0.0, 0.232], ["Si", 0.1667, 0.3333, 0.232], ["Si", 0.3333, 0.6667, 0.232], ["Si", 0.3333, 0.1667, 0.232], ["Si", 0.5, 0.5, 0.232], ["Si", 0.6667, 0.8333, 0.232], ["Si", 0.5, 1.0, 0.232], ["Si", 0.6667, 0.3333, 0.232], ["Si", 0.8333, 0.6667, 0.232], ["Si", 0.8333, 0.1667, 0.232], ["C", 0.1667, 0.6667, 0.2466], ["C", 0.3333, 0.0, 0.2466], ["C", 0.1667, 0.1667, 0.2466], ["C", 0.3333, 0.5, 0.2466], ["C", 0.5, 0.8333, 0.2466], ["C", 0.5, 0.3333, 0.2466], ["C", 0.6667, 0.6667, 0.2466], ["C", 0.8333, 0.0, 0.2466], ["C", 0.6667, 0.1667, 0.2466], ["C", 0.8333, 0.5, 0.2466], ["C", 0.0, 0.8333, 0.2466], ["C", 0.0, 0.3333, 0.2466], ["H", 0.1667, 0.6667, 0.2712], ["H", 0.3333, 0.0, 0.2712], ["H", 0.1667, 0.1667, 0.2712], ["H", 0.3333, 0.5, 0.2712], ["H", 0.5, 0.8333, 0.2712], ["H", 0.5, 0.3333, 0.2712], ["H", 0.6667, 0.6667, 0.2712], ["H", 0.8333, 0.0, 0.2712], ["H", 0.6667, 0.1667, 0.2712], ["H", 0.8333, 0.5, 0.2712], ["H", 0.0, 0.8333, 0.2712], ["H", 0.0, 0.3333, 0.2712], ["O", 0.8626, 0.0072, 0.7217], ["Ti", 0.607, 0.2242, 0.8287], ["O", 0.6965, 0.5049, 0.7425], ["O", 0.6788, 0.3441, 0.9628], ["O", 0.5647, 0.324, 0.8595], ["O", 0.6955, 0.8399, 0.6673], ["Ti", 0.8362, 0.7867, 0.8718], ["O", 0.3594, 0.8835, 0.8556], ["O", 0.8515, 0.898, 0.8411], ["N", 0.902, 0.6477, 0.8576], ["Tb", 0.0352, 0.9996, 0.8078], ["O", 0.1616, 0.8272, 0.6702], ["N", 0.5137, 0.5136, 0.6736], ["Ti", 0.195, 0.8909, 0.8802], ["O", 0.4039, 0.4233, 0.9057], ["O", 0.1741, 0.338, 0.9621], ["O", 0.3557, 0.4912, 0.8374], ["O", 0.4918, 0.988, 0.9635], ["O", 0.0813, 0.363, 0.7285], ["Ti", 0.7543, 0.9088, 0.756], ["Ti", 0.6815, 0.1785, 0.6867], ["O", 0.026, 0.3631, 0.7968], ["Ti", 0.743, 0.4697, 0.8756], ["Ti", 0.3122, 0.9409, 0.8157], ["Ti", 0.6371, 0.9452, 0.8128], ["N", 0.0238, 0.517, 0.6721], ["O", 0.5628, 0.8853, 0.7444], ["Ti", 0.8131, 0.5018, 0.9413], ["O", 0.6568, 0.0785, 0.907], ["O", 0.7901, 0.8842, 0.9052], ["O", 0.9904, 0.5918, 0.7323], ["O", 0.3948, 0.5873, 0.7229], ["N", 0.0003, 0.0082, 0.6709], ["Ti", 0.8314, 0.2402, 0.9207], ["N", 0.6639, 0.0889, 0.8447], ["O", 0.4896, 0.9658, 0.7946], ["O", 0.4227, 0.0803, 0.7364], ["O", 0.3216, 0.6674, 0.9626], ["Tb", 0.5099, 0.8076, 0.696], ["O", 0.1672, 0.1792, 0.9108], ["O", 0.7419, 0.5806, 0.9096], ["N", 0.5204, 0.0058, 0.6729], ["O", 0.3369, 0.1854, 0.9624], ["Ti", 0.5403, 0.6186, 0.8279], ["Tb", 0.8932, 0.3709, 0.758], ["O", 0.421, 0.3577, 0.7422], ["Ti", 0.5362, 0.5287, 0.7133], ["O", 0.2779, 0.7363, 0.7366], ["Ti", 0.5336, 0.9261, 0.8732], ["Ti", 0.2269, 0.318, 0.7509], ["O", 0.5582, 0.8068, 0.847], ["O", 0.8152, 0.6574, 0.9634], ["O", 0.5806, 0.4952, 0.8031], ["Ti", 0.0009, 0.6662, 0.6907], ["Ti", 0.8464, 0.8367, 0.6929], ["O", 0.4808, 0.4895, 0.9628], ["Ti", 0.1714, 0.4893, 0.693], ["Tb", 0.9338, 0.2415, 0.8459], ["N", 0.8184, 0.3916, 0.9038], ["Ti", 0.9639, 0.5659, 0.8295], ["N", 0.8008, 0.0397, 0.7882], ["Ti", 0.3935, 0.6898, 0.763], ["Tb", 0.5776, 0.6413, 0.9231], ["O", 0.321, 0.6526, 0.6684], ["Ti", 0.1723, 0.6837, 0.9437], ["Ti", 0.6028, 0.9477, 0.9396], ["O", 0.9458, 0.2057, 0.8975], ["O", 0.317, 0.0654, 0.889], ["O", 0.6863, 0.7311, 0.7224], ["N", 0.1513, 0.3379, 0.6705], ["O", 0.1724, 0.1965, 0.7799], ["O", 0.8616, 0.8253, 0.7738], ["O", 0.1796, 0.7363, 0.9049], ["N", 0.7238, 0.1908, 0.7281], ["N", 0.2482, 0.6849, 0.7965], ["Ti", 0.3027, 0.3098, 0.9393], ["O", 0.6485, 0.8244, 0.9628], ["O", 0.1426, 0.8999, 0.8378], ["Ti", 0.2009, 0.4984, 0.8136], ["O", 0.0238, 0.8958, 0.8959], ["O", 0.6394, 0.6289, 0.8633], ["O", 0.8015, 0.1387, 0.9603], ["O", 0.6791, 0.3341, 0.6692], ["Ti", 0.5645, 0.3803, 0.7715], ["Ti", 0.8666, 0.6749, 0.7539], ["N", 0.9447, 0.6136, 0.7864], ["O", 0.3361, 0.1642, 0.6689], ["O", 0.9911, 0.9999, 0.9603], ["O", 0.8438, 0.17, 0.6689], ["O", 0.1578, 0.1678, 0.7199], ["N", 0.9925, 0.5177, 0.9583], ["O", 0.1044, 0.1871, 0.8413], ["O", 0.1673, 0.831, 0.9633], ["O", 0.3078, 0.497, 0.7764], ["O", 0.1928, 0.9053, 0.7795], ["Tb", 0.2383, 0.0223, 0.7052], ["O", 0.3961, 0.1338, 0.8211], ["Ti", 0.5678, 0.0847, 0.7549], ["Ti", 0.9836, 0.0184, 0.9188], ["Ti", 0.0133, 0.1601, 0.6957], ["N", 0.852, 0.6808, 0.6708], ["O", 0.5639, 0.746, 0.7915], ["O", 0.4992, 0.8095, 0.9101], ["O", 0.9876, 0.8152, 0.7206], ["Tb", 0.314, 0.2599, 0.8666], ["Ti", 0.1451, 0.7227, 0.7669], ["N", 0.6432, 0.264, 0.7835], ["O", 0.0904, 0.5023, 0.847], ["O", 0.8068, 0.3829, 0.8365]]}, "definitions": "The barrier for holes is the channel's valence edge less the insulator's, and that for electrons is the insulator's conduction edge less the channel's. By our own rule, the glass's valence edge passes over one filled level for every 20 anions, which in oxides usually puts it 0.2 to 0.7 eV under the highest, and with nitrogen can put it further. Its conduction edge passes over up to as many empty levels that are spread over fewer than ten atoms.", "run_times": ["r²SCAN and HSE06 on the channel's crystal in our DFT code (8 atoms): 8 s on 16 vCPUs (Intel Xeon).", "melt, quench and vibrations of the glass with PET-MAD, 6 runs (109 atoms): 2,028 to 2,793 s each on 4 vCPUs (AMD EPYC).", "r²SCAN relaxation of the glass in our DFT code, 6 runs (109 atoms): 340 to 1,293 s each on 16 vCPUs (Intel Xeon).", "levels of the glass in our DFT code, once with HSE06 and twice with dielectric-dependent PBE0, 6 runs (109 atoms): 410 to 664 s each on 16 vCPUs (Intel Xeon).", "melt and quench of the insulator on the channel with PET-MAD, 10 runs (277 atoms): 1,027 to 2,147 s each on 16 vCPUs (AMD EPYC).", "r²SCAN relaxation of the stack in our DFT code, 10 runs (373 atoms): 274 to 727 s each on 16 vCPUs (Intel Xeon)."]}